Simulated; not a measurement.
{"formula": "BaBeP2O7", "space_group": "P-1", "property": "spin–orbit splittings at the band edges", "method": {"name": "r²SCAN with spin–orbit coupling", "program": "dft", "known_error": "In our tests on 11 semiconductors with no atom heavier than tellurium, r²SCAN's split-off energies were typically 5% under the measured ones (in Carrier and Wei, arXiv:cond-mat/0403409), while its gaps are usually too narrow, and its spin splittings have had only one test against measurement (Sakano et al., arXiv:1205.3005)."}, "notes": ["The bands, and so the gap, were made self-consistent with spin–orbit coupling, with no atom moved.", "The crystal has an inversion, which with time reversal keeps every level twofold, so no band's spins are split.", "The remaining notes are on the crystal's structure and ground state.", "The gap in r²SCAN is typically 20 to 30% too narrow, by our tests."], "structure": {"cell": {"a": 5.129, "b": 7.372, "c": 7.504, "alpha": 102.4, "beta": 94.95, "gamma": 95.78}, "sites": [["Ba", "2i", 0.2274, 0.279, 0.4219], ["Be", "2i", 0.2683, 0.0722, 0.8358], ["P", "2i", 0.2354, 0.7779, 0.27], ["P", "2i", 0.3494, 0.7067, 0.8995], ["O", "2i", 0.0065, 0.1157, 0.7183], ["O", "2i", 0.192, 0.8583, 0.8492], ["O", "2i", 0.2191, 0.6471, 0.0695], ["O", "2i", 0.2388, 0.6579, 0.4088], ["O", "2i", 0.3254, 0.5381, 0.7458], ["O", "2i", 0.364, 0.2118, 0.0323], ["O", "2i", 0.487, 0.9165, 0.2948]], "relaxed_in": "r²SCAN", "starting_structure": "a guess, made by putting other elements into another crystal's structure, and relaxing or resizing it with learned potentials"}, "values": {"r²SCAN_gap_without_the_coupling_eV": 6.61, "r²SCAN_gap_with_the_coupling_eV": 6.61, "valence_top_at": "Γ", "conduction_bottom_at": "Γ", "valence_spin_splitting_meV": 0, "valence_spin_splitting_coefficient_α_eV_Å": 0, "conduction_spin_splitting_meV": 0, "conduction_spin_splitting_coefficient_α_eV_Å": 0}, "ground_state": {"method": "r²SCAN", "program": "dft", "energy_above_hull_meV_per_atom": 1, "magnetic_order": "none"}, "notes_on_the_results": {"notes": ["Without the coupling, neither edge is a threefold level that lies clear of the other bands, so no split-off energy is given."]}, "run_times": {"this_property": ["r²SCAN+SOC single point with band energies (22 atoms, 36 k-points, with a search for the band edges over many further k-points): 19 s on 16 vCPUs (AMD EPYC)."]}}